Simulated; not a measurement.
{"formula": "Sc8CAs3Se3", "space_group": "R-3m", "property": "Bader charges", "method": {"name": "r²SCAN, with Bader's analysis of the density", "program": "our DFT code", "known_error": "In our tests on over 100 crystals, our DFT code's and VASP's mean charges of an element differed by 0.01 e in the median, and by about 0.3 e at most, in perchlorates, where our DFT code's match a calculation with all the electrons."}, "notes": ["Sites are numbered by element in the order of the structure's list, and are given only where an element's atoms differ by 0.05 e or more.", "A Bader charge is not an oxidation state: in a salt it's usually smaller, and in an alloy it also counts how the atoms share the space.", "Our own script averages the atoms' charges, and gives any maximum of the density on a bond between two like atoms of a non-metal or metalloid to those atoms.", "Electrons between the atoms, as in an electride, count as an atom's unless the density has a maximum there."], "structure": {"cell": {"a": 7.631, "c": 18.642}, "sites": [["Sc", "6c", 0, 0, 0.2445], ["Sc", "18h", 0.1423, 0.8577, 0.0738], ["C", "3a", 0, 0, 0], ["As", "9d", 0.5, 0, 0.5], ["Se", "9e", 0.5, 0, 0]], "relaxed_in": "r²SCAN", "starting_structure": "a calculated one from the Alexandria database"}, "values": {"mean_charges_e": {"Sc": 1.6, "C": -2.37, "As": -1.92, "Se": -1.56}, "charges_of_unlike_sites_e": {"Sc1": 1.66, "Sc2": 1.58}, "mean_basin_volumes_Å3": {"Sc": 12.5, "C": 19.5, "As": 32.7, "Se": 31.9}}, "ground_state": {"method": "r²SCAN", "program": "our DFT code", "energy_above_hull_meV_per_atom": 59, "magnetic_order": "none"}, "run_times": {"this_property": ["Our DFT code, r²SCAN single point with Bader charges (15 atoms, 7×7×7 k-mesh): 9 s on 16 vCPUs (AMD EPYC)."]}}